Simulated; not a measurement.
{"formula": "Ba2Mn2Bi2O", "space_group": "P6_3/mmc", "property": "band gap and magnetic moments under pressure", "method": {"name": "r²SCAN+rVV10, from cells of slightly less and more volume with the shape and atoms relaxed, at 0 K", "program": "dft", "known_error": "In our tests of r²SCAN on nine mostly stiff crystals without moments, the gap's dE/d ln V was on average 1.0 eV from the measured one and its dE/dP 7 meV per GPa, though a soft crystal's error per GPa can be many times that, and those tests say nothing of a magnet's slopes."}, "notes": ["The slopes leave out spin–orbit coupling, which can change them.", "The remaining notes are on the crystal's structure and ground state.", "Without spin–orbit coupling, the gap in r²SCAN+rVV10 of a compound of Pb, Bi or Po can be far wider than the real one, as it is in PbTe and Bi₂Te₃.", "With spin–orbit coupling a gap in r²SCAN+rVV10 is usually too narrow, so it needn't be nearer the real one than the gap without.", "r²SCAN+rVV10 can choose the wrong magnetic order, or give one to a crystal that really has none."], "caution": "Some of these results are doubtful; see the notes after them.", "values": {"gap_slope_with_pressure_meV_per_GPa": -14.1, "gap_slope_with_log_volume_eV": 0.63, "least_direct_gap_slope_with_log_volume_eV": -0.6, "log_moment_slope_with_log_volume": 0.14, "hydrostatic_bulk_modulus_GPa": 44.4}, "structure": {"cell": {"a": 4.787, "c": 19.991}, "sites": [["Ba", "2a", 0, 0, 0], ["Ba", "2b", 0, 0, 0.25], ["Mn", "4f", "1/3", "2/3", 0.1522], ["Bi", "4f", "1/3", "2/3", 0.6137], ["O", "2c", "1/3", "2/3", 0.25]], "relaxed_in": "r²SCAN+rVV10", "starting_structure": "a measured one from the Crystallography Open Database"}, "ground_state": {"method": "r²SCAN+rVV10", "program": "dft", "energy_above_hull_meV_per_atom": 0, "band_gap_eV": 0.88, "band_gap_with_spin_orbit_eV": 0.64, "magnetic_order": "antiferromagnetic"}, "notes_on_the_results": {"notes": ["With 2% less and more volume (steps of 0.02 in ln V), and the shape and atoms relaxed, in the same magnetic order, the pressure changes by +0.93 and −0.85 GPa, which is a bulk modulus of 44.4 GPa. Each 1% of volume changes a by 0.28% and c by 0.43%.", "The r²SCAN+rVV10 gap changes by −13 meV when squeezed and by +12 meV when stretched, so dE/d ln V is 0.63 eV and dE/dP is −14.1 meV per GPa.", "The least direct gap changes by +12 meV when squeezed and by −12 meV when stretched, so its dE/d ln V is −0.60 eV and its dE/dP is 13.5 meV per GPa.", "The integral of the spin density's size, which is 1.35 μB per atom, changes by −0.29% when squeezed and by +0.28% when stretched, so d ln m/d ln V is 0.14.", "A slope of under 1 eV in the volume is within the method's error, so even its sign is unsure.", "The remaining notes are on the crystal's structure and ground state.", "In its magnetic order, a distortion strains the crystal by up to 0.4% and shifts atoms by up to 0.02 Å, which is averaged out in the structure that is given.", "The ground state's band edges weren't searched for again with spin–orbit coupling, so its gap with that may be too wide."]}, "run_times": {"this_property": ["r²SCAN+rVV10 relaxation in a fixed cell, 6 runs (28 atoms, 48 k-points, spin-polarised): from 29 s (1 step) to 84 s (4 steps) on 16 vCPUs (AMD EPYC), summing to 5.7 min.", "r²SCAN+rVV10 single point with band energies, 3 runs (28 atoms, 48 k-points, bands at 25 k-points, spin-polarised): 43 to 80 s each on 16 vCPUs, summing to 2.9 min.", "Together these used 2.3 vCPU-hours."]}}